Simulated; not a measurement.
{"formula": "ScNi2Pt", "space_group": "P4/mmm", "property": "magnetic ground state among collinear orders", "method": {"name": "r²SCAN", "program": "dft", "known_error": "On metals of V to Ni other than oxides and halides in our tests, it told rightly whether a magnet has a net moment or is an antiferromagnet in 82 of 96, made strong magnets' net moments 14% too large on average, and gave moments to 13 of 22 that have no magnetic order. Its competing phases and elements may have used any of our builds. Put on one zero, their energies agreed within 0.13 meV per atom in nine of ten, but about one magnetic run in fifty ended in another state."}, "notes": ["The moments are spins alone, and a site's is that within a sphere whose radius is about 0.4 of its atom's shortest bond.", "The values with spin–orbit coupling rest on a further run, with no atom moved and the spins started along c. All the others leave it out.", "Moments that are too large can reverse the polarisation's sign, as they do in iron.", "In our tests r²SCAN made most magnetic metals' net moments too large, a few by over half. A weak moment can be several times too large, and even a large one may not be real."], "caution": "Some of these results are doubtful; see the notes after them.", "values": {"magnetic_order": "ferromagnetic", "kind_of_order_is_decided_in_this_method": true, "net_moment_μB_per_formula_unit": 0.66, "magnetisation_T": 0.14, "site_moments_μB": {"Sc": -0.09, "Ni": 0.41, "Pt": 0.09}, "spin_polarisation_at_fermi_level_percent": -74, "with_spin_orbit": {"sizes_of_spin_moments_μB": {"Ni": 0.41}, "net_spin_moment_μB_per_formula_unit": 0.66}, "without_it_on_the_same_k_points": {"sizes_of_spin_moments_μB": {"Ni": 0.41}, "net_spin_moment_μB_per_formula_unit": 0.65}, "list_of_orders": [{"order": "parallel spins", "energy_meV_per_magnetic_atom": 0}, {"order": "spins opposed in half of the Ni–Ni pairs at 3.77 Å", "energy_meV_per_magnetic_atom": 18.1}, {"order": "no moments", "energy_meV_per_magnetic_atom": 26}]}, "structure": {"cell": {"a": 3.801, "c": 3.769}, "sites": [["Sc", "1a", 0, 0, 0], ["Ni", "2e", 0, 0.5, 0.5], ["Pt", "1c", 0.5, 0.5, 0]], "relaxed_in": "r²SCAN", "starting_structure": "a calculated one from the Alexandria database"}, "ground_state": {"method": "r²SCAN", "program": "dft", "energy_above_hull_meV_per_atom": 0}, "notes_on_the_results": {"notes": ["By their coarse meshes of k-points, the list's energies can be several meV off.", "The polarisation is averaged over about 0.1 eV, and is negative since it favours the minority spin.", "This is the lowest state found from 11 collinear starts. The list's distances and energies, per Ni, are from rougher runs with fewer k-points, on the structure relaxed from parallel spins. With the two compared states relaxed and with the full k-points, the best other state, which has no moments, lies 27 meV per Ni higher. An order that turns over less often, as with two layers up and two down, or unevenly, as with one spin in four, lies closer to parallel spins, at +18.1 meV per Ni in the rougher runs, but isn't counted as the best other state."]}}